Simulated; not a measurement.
{"formula": "Co3Ni8", "space_group": "C2/m", "property": "surface energy and work function", "of": {"face": "(1 1 3)", "termination": "Co3Ni8, with Co3Ni8 at 2.01 Å beneath it as cut"}, "method": {"name": "r²SCAN on a slab", "program": "dft", "known_error": "In our r²SCAN tests on four faces of Fe and Ni, work functions were 0.25 to 1.0 eV too low, and Fe's mean surface energy matched measurement; other magnets' are untested."}, "notes": ["The slab was started in the crystal's magnetic order, and no other was tried at the face.", "The surface stress is rough: in our test on one face of a metal, it went from 0.8 to 1.9 N/m with the mesh and the thickness.", "The moments are sizes, for each element's outermost atoms, however deep those lie. Each is within a sphere whose radius is about 0.4 of its atom's shortest bond, so a change in that bond at the face changes the value by that alone.", "The cut breaks 29.4 Ni–Ni (2.43 to 2.49 Å), 24.2 Co–Ni (2.45 to 2.48 Å) and 3.5 Co–Co (2.44 Å) bonds per nm², for the two new faces together.", "The slab is bare and stoichiometric. A learned potential (PET-OMat) chose its cut and starting positions, from which r²SCAN relaxed it. A reconstruction may have been missed, and no other thickness was tried.", "The remaining notes are on the crystal's structure and ground state.", "r²SCAN puts the magnetic metals Cr, Fe and Co too low in energy beside many of their compounds, so one that has been made can seem unstable, most of all where that element is among its competing phases.", "r²SCAN can give a metal moments that are too large, or that the real one lacks, and can choose the wrong order."], "structure": {"cell": {"a": 7.864, "b": 3.468, "c": 8.802, "beta": 104.37}, "sites": [["Co", "2a", 0, 0, 0], ["Co", "4i", 0.4572, 0, 0.1813], ["Ni", "4i", 0.0874, 0, 0.6361], ["Ni", "4i", 0.1833, 0, 0.2708], ["Ni", "4i", 0.2717, 0, 0.9096], ["Ni", "4i", 0.3621, 0, 0.5464]], "relaxed_in": "r²SCAN", "starting_structure": "a calculated one from the Alexandria database", "slab": {"atoms": 66, "thickness_A": 12.1, "surface_cell": {"a": 4.3, "b": 13.61, "gamma": 98.9}}}, "values": {"surface_energy_J_per_m2": 2.2, "work_function_eV": 4.95, "tensile_surface_stress_averaged_over_directions_N_per_m": 2.2, "outer_atoms_move_out_from_slab_middle_A": {"Ni": -0.03, "Co": -0.05}, "moment_within_spheres_of_topmost_atoms_μB": {"Ni": 0.84, "Co": 2.04}, "their_moment_within_spheres_in_the_crystal_μB": {"Ni": 0.79, "Co": 2.0}}, "ground_state": {"method": "r²SCAN", "program": "dft", "energy_above_hull_meV_per_atom": 10, "magnetic_order": "ferromagnetic"}, "run_times": {"this_property": ["The learned potential PET-OMat, first guess at the structure, which DFT may not use (11 atoms): 7 s on 4 vCPUs (AMD EPYC).", "The learned potential PET-OMat, screening and relaxations of candidate slabs, 3 runs (at most 96 atoms): from 27 s (1 face) to 4.8 min (17 faces) on 16 vCPUs (AMD EPYC), summing to 5.7 min.", "r²SCAN relaxation in a fixed cell, 2 runs (66 atoms, spin-polarised, cell with vacuum, 4 steps): 6.7 min (27 k-points) and 7.7 min (30 k-points) on 16 vCPUs.", "r²SCAN relaxation in a fixed cell (66 atoms, 25 k-points, spin-polarised, cell with vacuum, 4 steps): 11 s on one H100 GPU.", "r²SCAN single point, 3 runs (spin-polarised): from 2.6 min (11 atoms, 1,716 k-points) to 6.8 min (66 atoms, 49 k-points, cell with vacuum) on 16 vCPUs, summing to 16 min.", "r²SCAN single point, 2 runs (spin-polarised): 10 s (11 atoms, 1,862 k-points) and 15 s (66 atoms, 63 k-points, cell with vacuum) on one H100 GPU.", "r²SCAN single point (11 atoms, 2,079 k-points, spin-polarised): 5.2 min on 4 vCPUs (Intel Xeon 6975P-C).", "Together these used 9.9 vCPU-hours and 36 s of an H100.", "These runs were for 3 cuts of its faces together."]}}